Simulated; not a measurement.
{"formula": "As2Se2S", "space_group": "R-3m", "property": "band gap", "method": {"name": "HSE06, without phonons or spin–orbit coupling, but for the values that name the coupling", "program": "dft"}, "notes": ["In our tests on 16 gaps under 4 eV, HSE06 with the coupling was 0.2 eV narrower than measured on average, and it can be 1 eV narrower in an ionic crystal."], "values": {"band_gap_eV": 0.86, "gap_type": "direct", "valence_top_at": "Γ", "conduction_bottom_at": "Γ", "least_direct_gap_eV": 0.86, "band_gap_with_spin_orbit_eV": 0.79}, "measured": ["Measured on As2SSe2 (amorphous): optical gap 1.62 eV (298 K, glass; edge at 15% transmission, 0.178 cm thick (absorption about 8 cm-1), optical transmission)."], "structure": {"cell": {"a": 3.718, "c": 27.741}, "sites": [["As", "6c", 0, 0, 0.3924], ["Se", "6c", 0, 0, 0.2212], ["S", "3a", 0, 0, 0]], "relaxed_in": "r²SCAN+rVV10", "starting_structure": "a calculated one from the Alexandria database"}, "ground_state": {"method": "r²SCAN+rVV10", "program": "dft", "energy_above_hull_meV_per_atom": 44, "band_gap_eV": 0.62, "magnetic_order": "none"}, "notes_on_the_results": {"notes": ["The gap with spin–orbit coupling is HSE06's, less the 0.07 eV that the coupling takes from the gap in r²SCAN on this structure.", "The remaining notes are on the crystal's structure and ground state.", "The crystal lies 44 meV per atom above another structure of this formula, one from our own calculations in space group P1."], "on_the_method": {"known_error": "In our tests on 27 semiconductors to which it gave under 1 eV, HSE06 missed the measured gap by 0.2 eV on average."}}, "run_times": {"this_property": ["HSE06 single point with band energies (5 atoms, 147 k-points, bands at 5 k-points): 45 s on 16 vCPUs (Intel Xeon).", "r²SCAN single point, 2 runs (5 atoms): 5 s (100 k-points) and 8 s (432 k-points) on 4 vCPUs (AMD EPYC).", "r²SCAN single point with band energies, 3 runs (5 atoms, 338 k-points): from 10 s (bands at 38 k-points) to 18 s (bands at 126 k-points) on 4 vCPUs, summing to 40 s.", "r²SCAN+SOC single point with band energies (5 atoms, 147 k-points, with a search for the band edges): 42 s on 16 vCPUs (Intel Xeon).", "Together these used 27 vCPU-minutes.", "Of these, the runs added for a study of the band edges with spin–orbit coupling used 15 vCPU-minutes."]}}